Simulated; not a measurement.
{"formula": "Ta5Si3", "space_group": "I4/mcm", "property": "electric field gradients and quadrupole couplings", "method": {"name": "r²SCAN", "program": "dft", "known_error": "In our tests on 74 crystals, 83 quadrupole couplings of various elements lay typically 10% from the measured ones, and within 25% four times in five, though small ones can be far off."}, "notes": ["The gradients are for atoms at rest. Vzz is the tensor's principal value of largest size. A coupling is the size of eQVzz/h, for the isotope's tabulated quadrupole moment Q (Stone, IAEA, INDC(NDS)-0833, 2021). A site's number counts its element's sites in the structure's order.", "Spin–orbit coupling is left out, which can move the gradients at and beside Ta. In our tests it moved some heavy elements' by next to nothing, and Bi's in Bi₂Se₃ by over half."], "caution": "Some of these results are doubtful; see the notes after them.", "structure": {"cell": {"a": 6.526, "c": 11.865}, "sites": [["Ta", "4c", 0, 0, 0], ["Ta", "16l", 0.1651, 0.6651, 0.1499], ["Si", "4a", 0, 0, 0.25], ["Si", "8h", 0.3703, 0.8703, 0]], "relaxed_in": "r²SCAN", "starting_structure": "a measured one from the Crystallography Open Database"}, "values": {"sites": {"Ta1": {"Vzz_1e21_V_per_m2": 12.0, "asymmetry": 0.0, "Vzz_axis": "along c", "isotope": "181Ta", "quadrupole_coupling_size_MHz": 916, "highest_NQR_line_MHz": 196}, "Ta2": {"Vzz_1e21_V_per_m2": -9.19, "asymmetry": 0.7, "Vzz_axis": "towards a neighbouring Ta", "isotope": "181Ta", "quadrupole_coupling_size_MHz": 705, "highest_NQR_line_MHz": 143}, "Si1": {"Vzz_1e21_V_per_m2": 1.82, "asymmetry": 0.0}, "Si2": {"Vzz_1e21_V_per_m2": 2.2, "asymmetry": 0.6}}}, "ground_state": {"method": "r²SCAN", "program": "dft", "energy_above_hull_meV_per_atom": 0, "magnetic_order": "none"}, "notes_on_the_results": {"notes": ["By Löwdin's projections, Ta1's d orbitals hold 4.25 electrons, and dxy + dx²−y² − (dxz + dyz)/2 − dz² is +0.11, with z along the axis of Vzz; Ta2's d orbitals hold 4.20 electrons, and dxy + dx²−y² − (dxz + dyz)/2 − dz² is −0.10, with z along the axis of Vzz. These counts move charge from anions to cations, so they compare only between sites with like neighbours, and to about 0.03 electron. A positive imbalance makes Vzz more positive, but uneven p orbitals, which aren't counted, often outweigh it.", "At Si1 and Si2, a coarser mesh of k-points may change the gradient by up to a quarter, or by 0.04 × 10²¹ V/m² where it is small.", "The remaining notes are on the crystal's structure and ground state.", "Learned potentials relaxed some other structures of this formula and put them higher, and DFT didn't calculate them, so one may still be lower."]}, "run_times": {"this_property": ["r²SCAN single point with electric field gradients, 2 runs (16 atoms): 4 s (432 k-points) and 5 s (800 k-points) on 16 vCPUs (AMD EPYC).", "r²SCAN single point (16 atoms, 432 k-points): 6 s on 16 vCPUs (AMD EPYC).", "Together these used 4.0 vCPU-minutes."]}}